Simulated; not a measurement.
{"formula": "RbMg(CO3)2", "space_group": "C2/c", "property": "magnetic ground state among collinear orders", "method": {"name": "r²SCAN", "program": "dft", "known_error": "On oxides and halides that come out as metals without a U in our tests, it told rightly whether a magnet has a net moment or is an antiferromagnet in 25 of 44, and gave moments to 32 of 38 that have no magnetic order. Its competing phases and elements may have used any of our builds. Put on one zero, their energies agreed within 0.13 meV per atom in nine of ten, but about one magnetic run in fifty ended in another state."}, "notes": ["The moments are spins alone, and a site's is that within a sphere whose radius is about 0.4 of its atom's shortest bond.", "A label such as O1 counts that element's sites, in the structure's order.", "r²SCAN can give a metal moments that are too large, or that the real one lacks, and can choose the wrong order."], "caution": "Some of these results are doubtful; see the notes after them.", "values": {"magnetic_order": "ferromagnetic", "kind_of_order_is_decided_in_this_method": false, "net_moment_μB_per_formula_unit": 1.0, "magnetisation_T": 0.087, "site_moments_μB": {"O1": 0.12, "O2": 0.09, "O3": 0.11}, "spin_polarisation_at_fermi_level_percent": -100, "whole_band_gap_of_the_insulating_spin_eV": 6.36, "list_of_orders": [{"order": "parallel spins", "energy_meV_per_magnetic_atom": 0}, {"order": "no moments", "energy_meV_per_magnetic_atom": 26}]}, "structure": {"cell": {"a": 8.516, "b": 9.524, "c": 6.983, "beta": 109.77}, "sites": [["Rb", "4e", 0, 0.1054, 0.25], ["Mg", "4e", 0, 0.6675, 0.25], ["C", "8f", 0.2025, 0.394, 0.1968], ["O", "8f", 0.0874, 0.3319, 0.0559], ["O", "8f", 0.1588, 0.1678, 0.7161], ["O", "8f", 0.1795, 0.4828, 0.7528]], "relaxed_in": "r²SCAN", "starting_structure": "a calculated one from the Alexandria database"}, "ground_state": {"method": "r²SCAN", "program": "dft", "energy_above_hull_meV_per_atom": 77}, "notes_on_the_results": {"notes": ["By their coarse meshes of k-points, the list's energies can be several meV off.", "The polarisation is averaged over about 0.1 eV, and is negative since it favours the minority spin.", "The magnetic order is undecided, since a rougher run with opposed spins, which are slight within the atomic spheres, ended near or below parallel spins and wasn't followed up. The values are for the lowest of the other states.", "No state is clearly lower than this one, of those found from nine collinear starts. The list's distances and energies, per O, are from rougher runs with fewer k-points, on the structure relaxed from parallel spins. With the two compared states relaxed and with the full k-points, the best other state lies 25 meV per O higher. One rougher run, whose opposed spins are slight within the atomic spheres, ended 1.0 meV per O above parallel spins, and isn't counted among the other states. So parallel spins may lead by less or not at all.", "It is a half-metal, with its gap in the majority spin. The crystal's carriers and moments are those of holes in its anions' p bands. A functional without exact exchange spreads such holes too far, and so can a hybrid on the same symmetric structure. A real crystal would probably trap them, on single anions or in bonds between two, and not be a magnetic metal."]}}